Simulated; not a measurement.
{"formula": "La2ZnSi2", "space_group": "P4/mbm", "property": "band gap", "method": {"name": "HSE06, without phonons or spin–orbit coupling", "program": "dft", "known_error": "In our tests HSE06 closed several narrow gaps, of up to 0.3 eV, and an optical one of 0.75 eV. A zero can also be false where the real crystal has a lower symmetry."}, "structure": {"cell": {"a": 7.322, "c": 4.511}, "sites": [["La", "4g", 0.1806, 0.6806, 0], ["Zn", "2b", 0, 0, 0.5], ["Si", "4h", 0.3852, 0.8852, 0.5]], "relaxed_in": "r²SCAN", "starting_structure": "a calculated one from the Alexandria database"}, "values": {"band_gap_eV": 0.0}, "ground_state": {"method": "r²SCAN", "program": "dft", "energy_above_hull_meV_per_atom": 131, "band_gap_eV": 0.0, "magnetic_order": "none"}, "notes_on_the_results": {"notes": ["The remaining notes are on the crystal's structure and ground state.", "Another structure of this formula, one from Alexandria in space group C2/m, lies 89 meV per atom below the crystal."]}, "run_times": {"this_property": ["HSE06 single point with band energies (10 atoms, 64 k-points, bands at 6 k-points): 45 s on 16 vCPUs (Intel Xeon)."]}}